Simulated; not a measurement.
{"formula": "Mn2O(BO3)", "space_group": "P2_1/c", "property": "surface energy and band edges", "of": {"face": "(1 0 -1)", "termination": "O (out of Mn2O3B), with Mn2O2B (out of Mn2O3B) at 0.22 Å and O at 0.43 Å beneath it as cut"}, "method": {"name": "r²SCAN+U (U = 1.7 eV on Mn) on a slab, with HSE06 for the band edges that are marked so", "program": "dft", "known_error": "Magnets with a gap are untested, and on ten faces of other crystals ionisation energies were on average 0.8 eV too low in r²SCAN and 0.4 eV off in HSE06, and up to 1.7 and 1.1 too low. No slab in those tests had a U."}, "notes": ["The slab was started in the crystal's magnetic order, and no other was tried at the face.", "The band edges are the crystal's own, and leave out the face's states in the gap.", "The moments are sizes, for each element's outermost atoms, however deep those lie. Each is within a sphere whose radius is about 0.4 of its atom's shortest bond, so a change in that bond at the face changes the value by that alone.", "The cut isn't flat, but goes round some atoms.", "The cut breaks 18.1 Mn–O (2.00 to 2.42 Å) bonds per nm², for the two new faces together.", "The slab is bare and stoichiometric. A learned potential (PET-OMat) chose its cut and starting positions, from which r²SCAN+U relaxed it, with its middle held. A reconstruction may have been missed.", "The remaining notes are on the crystal's structure and ground state.", "In our tests on oxides, the gap in r²SCAN with a U missed measured ones by 0.5 eV on average, and was about as often too wide as too narrow.", "r²SCAN+U can choose the wrong magnetic order, or give one to a crystal that really has none."], "caution": "Some of these results are doubtful; see the notes after them.", "values": {"surface_energy_J_per_m2": 0.82, "ionisation_energy_eV": 5.13, "electron_affinity_eV": 3.8, "ionisation_energy_hse06_eV": 5.64, "electron_affinity_hse06_eV": 3.13, "gap_at_face_eV": 0.84, "empty_surface_states_below_conduction_bottom_eV": 0.49, "tensile_surface_stress_averaged_over_directions_N_per_m": 1.0, "outer_atoms_move_out_from_slab_middle_A": {"O": -0.28}, "moment_within_spheres_of_topmost_atoms_μB": {"Mn": 3.97}, "their_moment_within_spheres_in_the_crystal_μB": {"Mn": {"least": 3.38, "greatest": 4.16}}}, "structure": {"cell": {"a": 3.262, "b": 9.521, "c": 9.802, "beta": 108.5}, "sites": [["Mn", "4e", 0.1038, 0.0975, 0.3256], ["Mn", "4e", 0.28, 0.616, 0.5601], ["B", "4e", 0.44, 0.1713, 0.6354], ["O", "4e", 0.1053, 0.5115, 0.3869], ["O", "4e", 0.3673, 0.2458, 0.5082], ["O", "4e", 0.3549, 0.0322, 0.6287], ["O", "4e", 0.408, 0.7389, 0.7324]], "relaxed_in": "r²SCAN+U (U = 1.7 eV on Mn)", "starting_structure": "a calculated one from the Materials Project", "slab": {"atoms": 168, "thickness_A": 19.6, "surface_cell": {"a": 9.3, "b": 9.52, "gamma": 90.0}}}, "ground_state": {"method": "r²SCAN+U", "program": "dft", "energy_above_hull_meV_per_atom": 0, "magnetic_order": "antiferromagnetic"}, "notes_on_the_results": {"notes": ["In HSE06 the crystal and the slab may have their open shells in different states, so its band edges are less sure.", "In the slab's middle, the orbitals that have a U started from the crystal's own filling. Near its faces they went on from a thinner slab's, which had started from that too. The free atoms were slightly shaken. Some or all of the outer Mn ions ended in another filling than the crystal's. The outer ions' other fillings weren't searched, and one may lie lower.", "Another cut of this face gives 0.85 J/m²."]}, "run_times": {"this_property": ["The learned potential PET-OMat, first guess at the structure, which DFT may not use (28 atoms): 15 s on 4 vCPUs (AMD EPYC).", "The learned potential PET-OMat, screening and relaxations of candidate slabs, 6 runs: from 9 s (at most 96 atoms) to 13 min (at most 200 atoms, 10 faces) on 16 vCPUs (AMD EPYC), summing to 30 min.", "r²SCAN+U relaxation in a fixed cell, 13 runs (spin-polarised): from 41 s (28 atoms, 48 k-points, 6 steps) to 16 min (168 atoms, 9 k-points, cell with vacuum, 8 steps) on 16 vCPUs (AMD EPYC), summing to 67 min.", "r²SCAN+U single point, 17 runs (spin-polarised): from 19 s (28 atoms, 72 k-points) to 8.0 min (168 atoms, 12 k-points, cell with vacuum) on 16 vCPUs (AMD EPYC), summing to 43 min.", "r²SCAN+U single point with band energies, 5 runs (spin-polarised): from 14 s (28 atoms, 45 k-points, bands at 1 k-point) to 14 min (168 atoms, 12 k-points, bands at 14 k-points, cell with vacuum) on 16 vCPUs (AMD EPYC), summing to 51 min.", "HSE06 single point with band energies (28 atoms, 45 k-points, bands at 4 k-points, spin-polarised): 2.1 min on 16 vCPUs (Intel Xeon).", "HSE06 single point, 4 runs (112 atoms, 4 k-points, spin-polarised, cell with vacuum): 2.1 to 3.4 h each on 32 vCPUs, summing to 11 h.", "Together these used 393 vCPU-hours.", "These runs were for 4 cuts of its faces together."]}}